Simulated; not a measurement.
{"formula": "RbPt2S3", "space_group": "R-3m", "property": "point defect", "of": {"defect": "As on S's site"}, "method": {"name": "HSE06 supercell at one k-point, with the atoms held where r²SCAN left them after a search in PBEsol, and corrected for its size", "program": "VASP 6.6.1, with our DFT code for the band gap and the permittivities, and pydefect 0.10.1 for the correction"}, "notes": ["Charges from +1 to −1 were calculated, in a supercell of 48 atoms whose images lie 10.6 Å apart. There, at one mean-value k-point, away from Γ, VASP relaxed eight defect structures with PBEsol, and then, with r²SCAN, the best at each charge that the defect held. A relaxation stops, often at its first step in the second functional, once it is predicted to gain under 4 meV more in the first or 8 meV in the second, and that gain is counted. One that runs out of steps may have up to 50 meV left. The size correction (after Kumagai and Oba) uses a static permittivity of 5.3 to 12.5 by axis.", "Only the nearest neighbours are listed, so longer bonds may be left out.", "The remaining notes are on the crystal's structure and ground state.", "The gap in r²SCAN is typically 20 to 30% too narrow, by our tests.", "With spin–orbit coupling a gap in r²SCAN is usually too narrow, so it needn't be nearer the real one than the gap without."], "structure": {"cell": {"a": 7.096, "c": 20.192}, "sites": [["Rb", "6c", 0, 0, 0.194], ["Pt", "3a", 0, 0, 0], ["Pt", "9e", 0.5, 0, 0], ["S", "18h", 0.1628, 0.8372, 0.6086]], "relaxed_in": "r²SCAN", "starting_structure": "a calculated one from the Materials Cloud three-dimensional crystals database, as copied in the data set Massive Atomic Diversity"}, "values": {"host_band_gap_eV": 2.17, "stable_charges": [1, 0, -1], "transition_levels": [{"charges": "+1/0", "above_valence_band_eV": 0.46, "below_conduction_band_eV": 1.71}, {"charges": "0/-1", "above_valence_band_eV": 1.04, "below_conduction_band_eV": 1.13}]}, "ground_state": {"method": "r²SCAN", "program": "our DFT code", "energy_above_hull_meV_per_atom": 0, "magnetic_order": "none"}, "notes_on_the_results": {"notes": ["VASP then ran HSE06 on three of the defect's structures and on the perfect cell, with the atoms held. Those are the states that were stable in r²SCAN or might become so, and the hybrid hasn't tested any other charge. The valence-band top is the perfect cell's highest level, moved by r²SCAN's step from its k-point to the true top, and the gap of 2.2 eV is HSE06's by our DFT code. These values leave out spin–orbit coupling, which narrows the ground state's gap by 0.10 eV.", "As the Fermi level rises through the gap, the defect's charge goes from +1 to 0, then −1. (+1/0) lies 0.46 eV above the valence-band top and 1.71 eV below the conduction-band bottom. (0/−1) lies 1.04 eV above the valence-band top and 1.13 eV below the conduction-band bottom.", "Counting from the valence-band top, the study from r²SCAN's energies, in the same gap, has (+1/0) at 0.63 eV; (0/−1) at 1.12 eV.", "At a charge of −1, it has 3 Pt at 2.41 to 2.49 Å, where S had 3 Pt at 2.34 to 2.40 Å. At a charge of 0, with one unpaired electron and 58% of the atoms' spin on one As and two Pt, it has 3 Pt at 2.36 to 2.44 Å, where S had 3 Pt at 2.34 to 2.40 Å. At a charge of +1, it has 3 Pt at 2.32 to 2.39 Å, where S had 3 Pt at 2.34 to 2.40 Å."], "on_the_method": {"known_error": "Only two deep acceptors' levels were checked, which were 0.06 and 0.13 eV deeper than measured."}}, "run_times": {"this_property": ["Our DFT code, r²SCAN single point (12 atoms, 50 k-points): 7 s on 4 vCPUs (AMD EPYC).", "Our DFT code, HSE06 single point with band energies (12 atoms, 4×4×4 k-mesh, bands at 1 k-point): 53 s on 16 vCPUs (AMD EPYC).", "Our DFT code, r²SCAN single point with band energies (12 atoms, 4×4×4 k-mesh, bands at 4 k-points): 9 s on 4 vCPUs (AMD EPYC).", "Our DFT code, r²SCAN DFPT Γ-point phonons, permittivity and Born charges with their ground state (12 atoms, 108 k-points, further k-points of its own for the field's response): 54 s on 16 vCPUs (AMD EPYC).", "pydefect, finite-size charge corrections, 9 runs: 2 to 3 s each on 4 vCPUs (AMD EPYC), summing to 23 s.", "Its runs, timed or not, include those on the perfect crystal, and the semilocal search for the defect's structures."]}}